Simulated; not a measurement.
{"formula": "CsIrNbO6", "space_group": "Imma", "property": "band gap", "method": {"name": "HSE06, without phonons or spin–orbit coupling", "program": "dft", "known_error": "In our one test on a magnet of a 4d or 5d metal HSE06's gap was about 2 eV wider than the measured one, and in 44 magnetic insulators of 3d metals it missed by 0.7 eV on average."}, "notes": ["Whether the gap is direct is judged in the zone of the magnetic cell, which is twice as large as the crystal's primitive cell and folds its bands.", "Spin–orbit coupling, which is left out, may change this gap.", "The remaining notes are on the crystal's structure and ground state.", "The magnetic orders were compared without spin–orbit coupling, which is strong on Ir, and can change which is lowest.", "r²SCAN can choose the wrong magnetic order, or give one to a crystal that really has none."], "caution": "Some of these results are doubtful; see the notes after them.", "values": {"band_gap_eV": 1.37, "gap_type": "indirect, but nearly direct", "least_direct_gap_eV": 1.39, "band_gap_with_spin_orbit_eV": null}, "structure": {"cell": {"a": 7.216, "b": 7.386, "c": 10.43}, "sites": [["Cs", "4e", 0, 0.25, 0.6264], ["Ir", "4c", 0.25, 0.25, 0.25], ["Nb", "4a", 0, 0, 0], ["O", "4e", 0, 0.25, 0.3125], ["O", "4e", 0, 0.25, 0.9379], ["O", "16j", 0.1923, 0.067, 0.1272]], "relaxed_in": "r²SCAN", "starting_structure": "a calculated one from the Alexandria database"}, "ground_state": {"method": "r²SCAN", "program": "dft", "energy_above_hull_meV_per_atom": 19, "band_gap_eV": 0.33, "band_gap_with_spin_orbit_eV": 0.34, "magnetic_order": "antiferromagnetic"}, "notes_on_the_results": {"notes": ["HSE06 can hold up moments and open a false gap in a compound of a 4d or 5d metal that is really a metal, as many ruthenates and molybdates are.", "HSE06 with spin–orbit coupling isn't set up here for magnets. The change that the coupling makes in r²SCAN would leave a gap of 1.39 eV, but what it does to this partly filled shell there needn't hold in HSE06.", "The remaining notes are on the crystal's structure and ground state.", "In its magnetic order, a distortion shifts atoms by up to 0.09 Å, which is averaged out in the structure that is given.", "The ground state's band edges weren't searched for again with spin–orbit coupling, so its gap with that may be too wide."]}, "run_times": {"this_property": ["HSE06 single point with band energies (36 atoms, 15 k-points, bands at 6 k-points, spin-polarised): 2.0 min on 32 vCPUs (Intel Xeon)."]}}